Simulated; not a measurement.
{"film": "amorphous In–Ga oxide (In:Ga = 1:1)", "defect": "one added H", "series": "Added H atoms in amorphous In–Ga oxide (In:Ga = 1:1), from site to site", "method": "Plane-wave PAW DFT in our DFT code, at the one k-point (¼, ¼, ¼) and at the film's own fixed lattice. r²SCAN found the structures, with the middle of a smooth cutoff at 330 eV in the searches and then at 540 eV. HSE06, DD-PBE0 and HISS are single points at those structures, at 510 eV. DD-PBE0 has 1/ε∞ = 0.275 of exact exchange, by the film's calculated ε∞, and HISS is a double range-separated hybrid. An even number of electrons was relaxed without spin, and then tested for a lower magnetic state in r²SCAN, but in the hybrids only at saddles with a narrow gap. \"HSE06, relaxed\" is no single point, but has each structure converged again in HSE06. At each charge DFT relaxed starting structures about the site, and for a full shell that stayed there a learned potential proposed more. The lowest form at the site was taken, which needn't be the lowest in the cell. Where hops were searched, it then settled, step by step, into any lower minimum that it reaches with its electrons kept, either over less than 0.2 eV or, if that minimum is no hop away, by a way no higher than its lowest hop. Values are for the settled form unless they say otherwise. H was searched throughout one sphere, of radius 3.5 Å about an O, so its forms lie at different places. At +1 it's a hydroxyl. At −1 it was searched as H⁻ on metal, and separately as a hydroxyl beside two electrons that metals trap within 4.2 Å of the H, and a level takes the lower of those in each method unless it says otherwise. That second search mostly began by drawing two metals together as the O between them made way. It had no learned potential, hops or settling, so how fast its form arises is unknown, and charge 0 wasn't started from it. A hop moves an O or H by over 1.5 Å to another site, or changes what an H is bonded to. It keeps any trapped electrons at every minimum and saddle on its way, and in r²SCAN has a barrier back of at least 0.15 eV. Its barrier is r²SCAN's highest saddle over the start, with no zero-point energy or correction for images. Where it has several, those within 0.1 eV of that one were tested too, and some lower ones, as where its prefactor is large. Its rate adds the waiting time over any of them that lengthens the wait by a quarter or more in some method. An untested one may still be the slowest. A rate is along that one way, and counts no time in any minimum but the start. A hop's end may fall further. A single hop may be undone, so these aren't the activation energies of diffusion. Climbing-image nudged elastic bands (NEBs) ran towards the likeliest neighbouring minima. A saddle was sought at each hump, and any that converged was relaxed down both sides, until saddles, or NEBs with no hump, joined the two ends, or a few rounds had run. The lowest hops found are given, with each sort of end in turn. Rates are from harmonic transition-state theory with quantum modes and no thermal expansion, times Skodje and Truhlar's tunnelling factor for a parabolic barrier. A prefactor is one saddle's rate divided by exp(−barrier/kT), so it includes the zero-point energy, which the barrier leaves out. Every method's rate has r²SCAN's prefactor, in which any other mode within 15 cm⁻¹ of zero counts as 15. The modes are the whole cell's, at the lower cutoff. Structures and charges are r²SCAN's. In, Ga and Zn count as bonded to O within 2.65, 2.35 and 2.5 Å, and to H within 2.45, 2.2 and 2.25. A bond to O is broken or made if it passes that by 0.15 Å on both sides. Coordinates are in Å from the O, the vacant site, the H or the middle of two H.", "film's_making": "The film is modelled by 8 cubic, periodic and stoichiometric cells of 180 atoms, with no surface and no hydrogen of their own. A learned potential cooled each from a melt, at 10 K/ps from 1,900 to 700 K, at no pressure. r²SCAN relaxed the cells to zero pressure, though a cube keeps a shear stress of about 1 GPa, and aged them: it put a vacancy (neutral, and +2) or a proton at each O, or a hydride beside each metal atom, relaxed, undid that and relaxed again, and kept any form that was over 0.04 eV lower with no O–O or metal–metal bond. A wider search can still find lower ones. A sputtered or ALD film isn't made so, and its structure may differ.", "known_errors": "At 34 sites r²SCAN's search was repeated with twice the effort and another seed. Of their 50 lowest barriers, 37 stayed within 0.05 eV. The rest moved by a median of 24%, and three several-fold, mostly as the defect began in another form. At the full cutoff and with opposite finite differences, 12 hops' r²SCAN prefactors moved by 0.08 of a decade (root mean square; 20%), but the harmonic approximation itself wasn't tested. Converged again in cells eight times as large, in r²SCAN at the lower cutoff, 61 barriers moved by 0.10 eV (root mean square; 12% of their mean), and most where the defect rearranges the film widely. Nine more had saddles whose filled level lay over r²SCAN's conduction edge or within 0.3 eV of it, and at least four of those ionised. Even with their electrons kept at the defect, the nine fell by 25% on average (17% in HSE06 at those structures), and two by over 75%. At the same structures, 31 r²SCAN barriers differed in VASP by 0.05 eV (root mean square; 6%). Against the RPA at the same structures, 36 barriers of defects with H were on average 12% lower in r²SCAN, and 7 to 8% in HSE06 and DD-PBE0, while HISS's scattered by 12%. For 24 of bare vacancies, the root mean square difference was 5% in HSE06 and DD-PBE0, 10% in r²SCAN and 14% in HISS. ", "lab_check": "We found no measurement of single hops in a film, or of H⁻'s, so only H⁺'s long-range diffusion was tested. For H⁺ in crystalline In₂O₃, HSE06's diffusivity at 450 °C was 6 times the measured one, within our bar of 30 times, but its activation energy was 44% (0.21 eV) too high, which misses our bar of 25%. In amorphous InGaZnO₄, HSE06's diffusivity (a geometric mean of eight cells) was off from four measured ones by a factor of 12 (from the logarithms' root mean square), within the bar of 30, being about 12 times too low at 100 °C and 19 times too high at 400. Its activation energy was 54% (0.44 eV) over the slope through those four, which misses the bar of 25%, and the other methods' were 46 to 68% over. The search was widened after the first comparison, in which HSE06 had a factor of 14 and 61%. The four are from one study, by way of a later paper's figure, of films rich in H whose ratio we took to be 1:1:1, and don't lie on one line: deuterium's slope up to 200 °C is 0.89 eV, and H's from 300 °C is 1.29. In crystalline ZnO, where we set no bar as measured slopes disagree, HSE06's diffusivity at 300 °C was about 85 times two measured ones, which traps may lower. Models of films' anneals and transistors' drift that were built on like calculations have missed their tests against measurements.", "cell": {"atoms": "In36 Ga36 O108", "side_Å": 13.23, "film's_density_g/cm³": 6.02}, "site": "cell 6, site 79, an O that was chosen at random, apart from its cell's others", "charges": [{"charge": "+1", "start": {"hydrogen_is": "a hydroxyl", "hydrogen": [{"nearest_O_Å": 0.996, "next_O_Å": 1.6, "between_those_O_Å": 2.59, "nearest_O's_metals": "Ga at 1.87 Å (4 O), In at 2.16 Å (5 O)", "Bader_charge_e": 0.62}]}, "search": "16 relaxations at neighbouring places, 36 NEBs and 49 saddles", "hops": [{"hop": "the proton moves to another O", "saddles_on_the_way": 2, "H_moves_Å": [2.96], "film's_change": {"furthest_move": "In by 1.11 Å", "move_over_0.5_Å": "1 In, 2 Ga and 1 O", "bonds_broken": "2 In–O and 1 Ga–O", "bonds_made": "3 In–O"}, "saddle": {"its_unstable_mode_moves_most": "In", "hydrogen": [{"nearest_O_Å": 1.016, "next_O_Å": 1.54, "between_those_O_Å": 2.54, "nearest_O's_metals": "Ga at 1.93 Å (4 O), Ga at 2.12 Å (5 O)", "Bader_charge_e": 0.61}], "moving_O's_metals": "In at 2.04 Å (5 O), In at 2.06 Å (5 O), In at 2.22 Å (6 O)", "atoms_within_3.5_Å_of_the_moving_O_xyz": "O 0.00 0.00 0.00; In -1.77 -0.56 0.84; In 0.64 1.34 -1.44; In 1.64 0.25 1.48; O 1.91 1.85 0.14; O 2.46 -1.19 0.27; O -0.97 -2.63 0.34; O 1.17 -1.35 -2.22; In 1.15 -2.58 -0.42; O -2.08 1.33 1.63; O 0.46 0.67 3.14", "imaginary_wavenumber_cm⁻¹": 57}, "end": {"hydrogen_is": "a hydroxyl", "hydrogen": [{"nearest_O_Å": 0.971, "next_O_Å": 2.32, "between_those_O_Å": 3.21, "nearest_O's_metals": "Ga at 1.97 Å (4 O), In at 2.37 Å (6 O), In at 2.53 Å (6 O)", "Bader_charge_e": 0.56}]}, "end_over_the_start_eV": {"r²SCAN": 0.49, "HSE06": 0.61, "DD-PBE0": 0.64, "HISS": 0.78, "HSE06, relaxed": 0.63}, "barrier_eV": {"r²SCAN": 0.77, "HSE06": 0.85, "DD-PBE0": 0.87, "HISS": 0.98, "HSE06, relaxed": 0.87}, "barrier's_range_across_methods": {"eV": 0.22, "percent_of_their_mean": 25}, "zero-point_change_eV": -0.06, "rates": {"100 °C": {"prefactor_THz": 120.0, "log10_of_the_rate_per_second": {"r²SCAN": 3.7, "HSE06": 2.6, "DD-PBE0": 2.3, "HISS": 0.8, "HSE06, relaxed": 2.4}, "range_in_decades": 2.9, "H's_rate_over_D's": 1.1}, "250 °C": {"prefactor_THz": 93.0, "log10_of_the_rate_per_second": {"r²SCAN": 6.6, "HSE06": 5.8, "DD-PBE0": 5.6, "HISS": 4.5, "HSE06, relaxed": 5.6}, "range_in_decades": 2.1, "H's_rate_over_D's": 1.1}, "400 °C": {"prefactor_THz": 80.0, "log10_of_the_rate_per_second": {"r²SCAN": 8.2, "HSE06": 7.6, "DD-PBE0": 7.4, "HISS": 6.5, "HSE06, relaxed": 7.4}, "range_in_decades": 1.6, "H's_rate_over_D's": 1.1}}}, {"hop": "the proton moves to another O", "saddles_on_the_way": 4, "H_moves_Å": [2.09], "film's_change": {"furthest_move": "In by 1.29 Å", "move_over_0.5_Å": "1 In", "bonds_broken": "3 In–O", "bonds_made": "3 In–O"}, "saddle": {"its_unstable_mode_moves_most": "O", "hydrogen": [{"nearest_O_Å": 0.994, "next_O_Å": 1.88, "between_those_O_Å": 2.84, "nearest_O's_metals": "In at 2.14 Å (5 O), In at 2.20 Å (5 O), Ga at 2.23 Å (5 O)", "Bader_charge_e": 0.6}], "moving_O's_metals": "Ga at 1.83 Å (4 O), In at 2.06 Å (5 O)", "atoms_within_3.5_Å_of_the_moving_O_xyz": "O 0.00 0.00 0.00; Ga -0.77 0.54 1.58; H 1.64 -0.05 0.91; In 0.46 1.08 -1.69; O 0.61 -2.35 0.97; O 2.45 -0.58 -1.25; In -0.93 -2.64 -0.38; O 2.52 -0.35 1.26; Ga 2.09 -2.09 -0.05; O -1.11 2.33 1.53; O -2.72 -1.30 -0.29; O 0.01 3.00 -1.00; O 0.45 0.82 3.04; Ga -2.45 -0.36 -2.00; O -2.08 -0.42 2.39; O -1.02 0.41 -3.03; O -2.74 1.47 -1.46", "imaginary_wavenumber_cm⁻¹": 56}, "end": {"hydrogen_is": "a hydroxyl", "hydrogen": [{"nearest_O_Å": 0.971, "next_O_Å": 2.36, "between_those_O_Å": 2.72, "nearest_O's_metals": "In at 2.14 Å (5 O), In at 2.16 Å (5 O)", "Bader_charge_e": 0.56}]}, "end_over_the_start_eV": {"r²SCAN": 0.6, "HSE06": 0.69, "DD-PBE0": 0.71, "HISS": 0.82, "HSE06, relaxed": 0.69}, "barrier_eV": {"r²SCAN": 0.83, "HSE06": 0.88, "DD-PBE0": 0.9, "HISS": 0.97, "HSE06, relaxed": 0.9}, "barrier's_range_across_methods": {"eV": 0.14, "percent_of_their_mean": 16}, "zero-point_change_eV": -0.02, "rates": {"100 °C": {"prefactor_THz": 12.0, "log10_of_the_rate_per_second": {"r²SCAN": 1.8, "HSE06": 1.1, "DD-PBE0": 1.0, "HISS": -0.1, "HSE06, relaxed": 0.9}, "range_in_decades": 1.9, "H's_rate_over_D's": 0.9}, "250 °C": {"prefactor_THz": 12.0, "log10_of_the_rate_per_second": {"r²SCAN": 5.0, "HSE06": 4.6, "DD-PBE0": 4.4, "HISS": 3.7, "HSE06, relaxed": 4.4}, "range_in_decades": 1.4, "H's_rate_over_D's": 0.9}, "400 °C": {"prefactor_THz": 12.0, "log10_of_the_rate_per_second": {"r²SCAN": 6.8, "HSE06": 6.5, "DD-PBE0": 6.4, "HISS": 5.8, "HSE06, relaxed": 6.3}, "range_in_decades": 1.1, "H's_rate_over_D's": 1.0}}}, {"hop": "the proton moves to another O", "saddles_on_the_way": 1, "H_moves_Å": [1.78], "film's_change": {"furthest_move": "In by 1.14 Å", "move_over_0.5_Å": "2 In", "bonds_broken": "2 In–O", "bonds_made": "3 In–O"}, "saddle": {"its_unstable_mode_moves_most": "In", "hydrogen": [{"nearest_O_Å": 0.963, "next_O_Å": 2.47, "between_those_O_Å": 2.8, "nearest_O's_metals": "Ga at 1.88 Å (5 O), In at 2.20 Å (5 O), In at 2.31 Å (6 O)", "Bader_charge_e": 0.57}], "atoms_within_3.5_Å_of_the_moving_H_xyz": "H 0.00 0.00 0.00; O 0.26 -0.79 -0.48; Ga 1.84 -0.45 -1.44; Ga -1.34 1.99 -0.12; O -1.03 1.28 -1.84; O 1.17 -0.89 2.02; O 0.07 2.25 1.16; O 2.50 0.84 -0.22; In -1.16 -1.32 -2.07; In -0.12 -2.53 1.00; In 1.75 1.18 1.72; O -2.52 0.95 0.80; O -1.72 -2.43 -0.48; O -1.29 -1.88 2.56; O 1.83 1.05 -2.73; O 0.86 -1.42 -3.05", "imaginary_wavenumber_cm⁻¹": 73}, "end": {"hydrogen_is": "a hydroxyl", "hydrogen": [{"nearest_O_Å": 0.962, "next_O_Å": 2.21, "between_those_O_Å": 2.62, "nearest_O's_metals": "Ga at 1.89 Å (5 O), In at 2.22 Å (5 O), In at 2.26 Å (7 O)", "Bader_charge_e": 0.57}]}, "end_over_the_start_eV": {"r²SCAN": 0.65, "HSE06": 0.8, "DD-PBE0": 0.83, "HISS": 0.99, "HSE06, relaxed": 0.81}, "barrier_eV": {"r²SCAN": 0.84, "HSE06": 0.97, "DD-PBE0": 1.0, "HISS": 1.15, "HSE06, relaxed": 0.98}, "barrier's_range_across_methods": {"eV": 0.31, "percent_of_their_mean": 32}, "zero-point_change_eV": -0.07, "rates": {"100 °C": {"prefactor_THz": 170.0, "log10_of_the_rate_per_second": {"r²SCAN": 2.9, "HSE06": 1.1, "DD-PBE0": 0.7, "HISS": -1.3, "HSE06, relaxed": 1.1}, "range_in_decades": 4.2, "H's_rate_over_D's": 0.9}, "250 °C": {"prefactor_THz": 140.0, "log10_of_the_rate_per_second": {"r²SCAN": 6.1, "HSE06": 4.8, "DD-PBE0": 4.5, "HISS": 3.1, "HSE06, relaxed": 4.8}, "range_in_decades": 3.0, "H's_rate_over_D's": 0.9}, "400 °C": {"prefactor_THz": 130.0, "log10_of_the_rate_per_second": {"r²SCAN": 7.9, "HSE06": 6.9, "DD-PBE0": 6.6, "HISS": 5.5, "HSE06, relaxed": 6.8}, "range_in_decades": 2.3, "H's_rate_over_D's": 0.9}}}]}, {"charge": "−1", "start": {"hydrogen_is": "H on metal", "hydrogen": [{"nearest_O_Å": 2.621, "its_metals": "In at 1.80 Å (4 O), In at 2.02 Å (5 O)", "Bader_charge_e": -0.44}]}, "search": "22 relaxations at neighbouring places, 16 NEBs and 26 saddles", "ionising": "It can give electrons to the conduction band, as it becomes a hydroxyl. In r²SCAN the lowest such way found has its top 0.87 eV over the start. That is only an upper bound, and has no rate, since the band lies well over its true edge at this k-point.", "hops": [{"hop": "H moves among the metals", "saddles_on_the_way": 3, "H_moves_Å": [3.43], "film's_change": {"furthest_move": "O by 2.04 Å", "move_over_0.5_Å": "3 O, 1 Ga and 1 In", "bonds_broken": "3 In–O and 1 Ga–O", "bonds_made": "1 In–O"}, "saddle": {"its_unstable_mode_moves_most": "H", "hydrogen": [{"nearest_O_Å": 2.473, "its_metals": "In at 1.95 Å (5 O), In at 2.44 Å (5 O)", "Bader_charge_e": -0.48}], "atoms_within_3.5_Å_of_the_moving_H_xyz": "H 0.00 0.00 0.00; In -0.69 0.04 -1.83; Ga -1.89 -0.67 1.11; In 2.40 -0.30 -0.31; O 1.18 -1.60 -1.47; O -2.05 -1.24 -0.75; O 1.84 1.69 -0.51; O -1.32 1.96 -1.36; O -0.73 -0.29 2.62; O -2.32 1.13 1.13; O 1.96 -1.86 1.08; O -0.64 -2.95 0.79; Ga 0.95 -2.97 -0.13; In -0.84 1.89 2.51; In 0.98 -1.42 2.91", "imaginary_wavenumber_cm⁻¹": 96}, "end": {"hydrogen_is": "H on metal", "hydrogen": [{"nearest_O_Å": 2.313, "its_metals": "In at 1.76 Å (4 O), In at 2.08 Å (5 O)", "Bader_charge_e": -0.44}]}, "end_over_the_start_eV": {"r²SCAN": 0.13, "HSE06": 0.08, "DD-PBE0": 0.09, "HISS": 0.09, "HSE06, relaxed": 0.07}, "barrier_eV": {"r²SCAN": 0.62, "HSE06": 0.66, "DD-PBE0": 0.68, "HISS": 0.85, "HSE06, relaxed": 0.65}, "barrier's_range_across_methods": {"eV": 0.22, "percent_of_their_mean": 32}, "zero-point_change_eV": -0.06, "other_saddles_that_slow_it": [{"over_r²SCAN's_highest_eV": {"r²SCAN": -0.08, "HSE06": 0.0, "DD-PBE0": 0.01, "HISS": 0.08}, "imaginary_wavenumber_cm⁻¹": 198, "zero-point_change_eV": -0.09, "prefactor_THz": {"100 °C": 11.0, "250 °C": 6.8, "400 °C": 5.3}}], "rates": {"100 °C": {"prefactor_THz": 13.0, "log10_of_the_rate_per_second": {"r²SCAN": 4.7, "HSE06": 3.9, "DD-PBE0": 3.5, "HISS": 0.6, "HSE06, relaxed": 4.1}, "range_in_decades": 4.1, "H's_rate_over_D's": 1.2}, "250 °C": {"prefactor_THz": 9.5, "log10_of_the_rate_per_second": {"r²SCAN": 6.9, "HSE06": 6.3, "DD-PBE0": 6.0, "HISS": 3.9, "HSE06, relaxed": 6.4}, "range_in_decades": 3.0, "H's_rate_over_D's": 1.2}, "400 °C": {"prefactor_THz": 8.1, "log10_of_the_rate_per_second": {"r²SCAN": 8.1, "HSE06": 7.6, "DD-PBE0": 7.4, "HISS": 5.8, "HSE06, relaxed": 7.7}, "range_in_decades": 2.4, "H's_rate_over_D's": 1.1}}, "notes": ["Its rates, and H's over D's (in r²SCAN), count the other saddle given too, while the barrier and the prefactor beside them are those of r²SCAN's highest alone. A height over it is from single points at both saddles, as the search left them, with spin tested only at a narrow gap. Relaxed HSE06 takes HSE06's."]}, {"hop": "from H on metal to a hydroxyl", "saddles_on_the_way": 1, "H_moves_Å": [2.6], "film's_change": {"furthest_move": "In by 0.73 Å", "move_over_0.5_Å": "1 In", "bonds_broken": "1 In–O"}, "saddle": {"its_unstable_mode_moves_most": "H", "hydrogen": [{"nearest_O_Å": 1.512, "its_metals": "In at 1.81 Å (4 O)", "Bader_charge_e": 0.02}], "atoms_within_3.5_Å_of_the_moving_H_xyz": "H 0.00 0.00 0.00; O 0.18 -0.09 1.50; In -1.36 -1.20 0.01; O 2.08 0.31 -1.67; In 0.31 -0.12 -2.70; O 2.09 -2.10 0.10; O -3.04 0.06 0.24; In 1.80 -1.34 2.07; O -0.99 2.89 0.04; Ga -0.11 1.03 2.97; O 0.50 -2.16 -2.36; Ga 3.18 -0.70 -0.52; O 3.22 0.10 1.14; O -0.44 1.84 -2.88", "imaginary_wavenumber_cm⁻¹": 1326}, "end": {"hydrogen_is": "a hydroxyl", "hydrogen": [{"nearest_O_Å": 0.971, "next_O_Å": 2.56, "between_those_O_Å": 2.97, "nearest_O's_metals": "Ga at 1.95 Å (5 O), In at 2.26 Å (6 O), In at 2.44 Å (4 O)", "Bader_charge_e": 0.58}], "trapped_electrons": {"of_the_highest_filled_level": "In with 4 O has 30% (and gains 0.86 e), In with 5 O has 9% (and gains 0.18 e)", "closest_of_those_metals": "In–In at 3.01 Å, against 3.77 in the perfect film"}}, "end_over_the_start_eV": {"r²SCAN": -0.05, "HSE06": -0.05, "DD-PBE0": 0.0, "HISS": 0.22, "HSE06, relaxed": -0.05}, "barrier_eV": {"r²SCAN": 1.57, "HSE06": 1.64, "DD-PBE0": 1.69, "HISS": 1.91, "HSE06, relaxed": 1.64}, "barrier's_range_across_methods": {"eV": 0.34, "percent_of_their_mean": 20}, "zero-point_change_eV": -0.08, "rates": {"100 °C": {"prefactor_THz": 1400.0, "log10_of_the_rate_per_second": {"r²SCAN": -6.1, "HSE06": -7.0, "DD-PBE0": -7.7, "HISS": -10.7, "HSE06, relaxed": -7.1}, "range_in_decades": 4.6, "H's_rate_over_D's": 4.0}, "250 °C": {"prefactor_THz": 430.0, "log10_of_the_rate_per_second": {"r²SCAN": -0.5, "HSE06": -1.2, "DD-PBE0": -1.7, "HISS": -3.8, "HSE06, relaxed": -1.2}, "range_in_decades": 3.2, "H's_rate_over_D's": 2.1}, "400 °C": {"prefactor_THz": 290.0, "log10_of_the_rate_per_second": {"r²SCAN": 2.7, "HSE06": 2.2, "DD-PBE0": 1.8, "HISS": 0.1, "HSE06, relaxed": 2.1}, "range_in_decades": 2.5, "H's_rate_over_D's": 1.8}}, "notes": ["At the end, in r²SCAN, the highest filled level lies over the conduction edge or within 0.3 eV of it, so in a larger cell the band may take its electrons."]}]}], "note_on_the_runs": "A run of rough relaxations has up to four, with the time of all and the steps of the longest.", "run_times": ["rough r²SCAN relaxations of a search, in our DFT code, 10 runs (181 atoms): 159 to 604 s each on 8 vCPUs (AMD EPYC).", "rough r²SCAN bands, with their saddles and descents, in our DFT code, 52 runs (181 atoms): 234 to 4,198 s each on 8 vCPUs (AMD EPYC, Intel Xeon).", "r²SCAN saddle search and single point, in our DFT code, 6 runs (181 atoms): 272 to 549 s each on 8 vCPUs (AMD EPYC).", "single points in HSE06, DD-PBE0, HISS, with the search for lower states, in our DFT code, 10 runs (181 atoms): 38 to 48 s each on one H200.", "HSE06 saddle search and single point, in our DFT code, 5 runs (181 atoms): 28 to 34 s each on one H200.", "r²SCAN relaxation and single point, in our DFT code, 5 runs (181 atoms): 301 to 435 s each on 8 vCPUs (AMD EPYC).", "HSE06 relaxation and single point, in our DFT code, 5 runs (181 atoms): 22 to 27 s each on one H200.", "the whole cell's rough r²SCAN force constants, by finite differences, in our DFT code, 7 runs (181 atoms): 186 to 224 s each on one H200.", "the whole cell's rough r²SCAN force constants, by finite differences, in our DFT code (181 atoms): 222 s on one H100.", "single points in r²SCAN, HSE06, DD-PBE0, HISS, with the search for lower states, in our DFT code, 2 runs (181 atoms): 46 to 59 s each on one H100."]}